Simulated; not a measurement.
{"formula": "Na2Cr(AsO4)(CO3)", "space_group": "P2_1/m", "property": "electric field gradients and quadrupole couplings", "method": {"name": "r²SCAN+U (U = 1 eV on Cr)", "program": "dft", "known_error": "In our tests on 74 crystals, none a known magnet or with a U, 83 quadrupole couplings lay typically 10% from the measured ones, but small ones can be far off, and in four salts with nearly degenerate d orbitals Fe's Mössbauer splittings were mostly 1.6 to 3 times too large."}, "notes": ["The gradients are for atoms at rest. Vzz is the tensor's principal value of largest size. A coupling is the size of eQVzz/h, for the isotope's tabulated quadrupole moment Q (Stone, IAEA, INDC(NDS)-0833, 2021). A site's number counts its element's sites in the structure's order.", "The gradients are those of the magnetic state, whose order, uneven filling of the orbitals or slight distortion can give a site a gradient or an asymmetry that the structure's symmetry forbids. Where it makes a site's atoms differ, the largest is given. An NQR line leaves out the hyperfine field of that order, which would split it.", "The remaining notes are on the crystal's structure and ground state.", "In our tests on oxides, the gap in r²SCAN with a U missed measured ones by 0.5 eV on average, and was about as often too wide as too narrow.", "r²SCAN+U can choose the wrong magnetic order, or give one to a crystal that really has none."], "structure": {"cell": {"a": 5.241, "b": 6.624, "c": 8.957, "beta": 91.69}, "sites": [["Na", "4f", 0.2326, 0.0037, 0.2763], ["Cr", "2e", 0.2112, 0.25, 0.8439], ["C", "2e", 0.2857, 0.25, 0.5786], ["As", "2e", 0.7125, 0.25, 0.0761], ["O", "2e", 0.0597, 0.25, 0.6362], ["O", "2e", 0.3242, 0.25, 0.4427], ["O", "2e", 0.3895, 0.25, 0.0462], ["O", "2e", 0.469, 0.25, 0.6816], ["O", "2e", 0.8528, 0.25, 0.9091], ["O", "4f", 0.1984, 0.5481, 0.8218]], "relaxed_in": "r²SCAN+U (U = 1 eV on Cr)", "starting_structure": "a calculated one from the Materials Project"}, "values": {"sites": {"Na": {"Vzz_1e21_V_per_m2": 1.24, "asymmetry": 0.61, "isotope": "23Na", "quadrupole_coupling_size_MHz": 3.11, "highest_NQR_line_MHz": 1.65}, "Cr": {"Vzz_1e21_V_per_m2": 0.65, "asymmetry": 0.16, "isotope": "53Cr", "quadrupole_coupling_size_MHz": 2.35, "highest_NQR_line_MHz": 1.18}, "C": {"Vzz_1e21_V_per_m2": 2.9, "asymmetry": 0.4}, "As": {"Vzz_1e21_V_per_m2": -2.48, "asymmetry": 0.15, "Vzz_axis": "along b", "isotope": "75As", "quadrupole_coupling_size_MHz": 18.7, "highest_NQR_line_MHz": 9.36}, "O1": {"Vzz_1e21_V_per_m2": 10.7, "asymmetry": 0.07, "isotope": "17O", "quadrupole_coupling_size_MHz": 6.63, "highest_NQR_line_MHz": 1.99}, "O2": {"Vzz_1e21_V_per_m2": -12.5, "asymmetry": 0.77, "isotope": "17O", "quadrupole_coupling_size_MHz": 7.71, "highest_NQR_line_MHz": 2.12}, "O3": {"Vzz_1e21_V_per_m2": 12.4, "asymmetry": 0.42, "isotope": "17O", "quadrupole_coupling_size_MHz": 7.66, "highest_NQR_line_MHz": 2.22}, "O4": {"Vzz_1e21_V_per_m2": 11.0, "asymmetry": 0.07, "isotope": "17O", "quadrupole_coupling_size_MHz": 6.81, "highest_NQR_line_MHz": 2.04}, "O5": {"Vzz_1e21_V_per_m2": 12.6, "asymmetry": 0.32, "isotope": "17O", "quadrupole_coupling_size_MHz": 7.82, "highest_NQR_line_MHz": 2.3}, "O6": {"Vzz_1e21_V_per_m2": 13.2, "asymmetry": 0.25, "isotope": "17O", "quadrupole_coupling_size_MHz": 8.19, "highest_NQR_line_MHz": 2.43}}}, "ground_state": {"method": "r²SCAN+U", "program": "dft", "energy_above_hull_meV_per_atom": 16, "magnetic_order": "antiferromagnetic"}, "notes_on_the_results": {"notes": ["By Löwdin's projections, As's p orbital along the axis of Vzz holds 0.68 electrons, and the two across it 0.66 each on average. These counts move charge from anions to cations, so they compare only between sites with like neighbours, and to about 0.03 electron. In our tests an imbalance of under 0.2 electron followed the gradient poorly."]}, "run_times": {"this_property": ["r²SCAN+U single point with electric field gradients (48 atoms, 72 k-points, spin-polarised): 83 s on 16 vCPUs (Intel Xeon).", "r²SCAN+U single point (48 atoms, 72 k-points, spin-polarised): 2.0 min on 16 vCPUs (Intel Xeon).", "Together these used 54 vCPU-minutes."]}}